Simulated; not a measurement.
{"material": "amorphous Sn₆₈Zn₂₃Hf₉ oxide", "nominal_atomic_percent": {"Hf": 3.25, "O": 63.9, "Sn": 24.55, "Zn": 8.3}, "how_its_cells_were_made": "The learned potential PET-MAD-S 1.6 cooled 6 melts of about 100 atoms (starting temperature 3300 to 3800 K) at 73 to 250 K/ps, with its pressure corrected to DFT's, to 45% of their starting temperature, and then to 300 K in a few ps. VASP, in r²SCAN+rVV10 without spin, then relaxed each glass's atoms and volume at 0 K. Springs kept the hot anions from pairing. So fast a quench leaves more disorder than a real glass has, and the composition may really crystallise or unmix.", "cell": "Number 6 of 6. One cell's values scatter about the glass's.", "atoms_in_the_cell": {"Hf": 3, "O": 65, "Sn": 25, "Zn": 9}, "structure": {"method": "A learned potential's quench, last relaxed in r²SCAN+rVV10 by our DFT code.", "cubic_cell_side_angstrom": 10.922, "positions_angstrom": {"Hf": [[10.14, 8.48, 2.6], [3.75, 6.44, 2.54], [2.19, 1.2, 7.75]], "O": [[8.85, 5.74, 5.77], [8.24, 0.44, 8.06], [4.13, 7.15, 0.49], [5.06, 9.83, 10.9], [7.73, 9.0, 10.49], [5.3, 6.25, 3.69], [3.85, 1.12, 9.02], [3.95, 4.51, 1.99], [2.28, 9.63, 4.83], [1.78, 0.74, 1.35], [9.88, 1.17, 0.28], [7.65, 4.53, 8.07], [6.72, 6.45, 1.34], [5.71, 4.58, 10.18], [0.19, 4.9, 7.18], [5.67, 5.8, 6.37], [5.82, 9.03, 2.24], [2.3, 6.12, 3.91], [0.88, 3.32, 1.05], [8.79, 2.3, 3.34], [0.17, 3.28, 5.08], [0.41, 0.9, 6.76], [3.88, 0.1, 3.08], [0.5, 9.12, 1.08], [2.53, 2.66, 3.38], [0.18, 10.29, 3.4], [3.45, 1.25, 6.1], [1.92, 6.03, 1.07], [6.12, 7.22, 9.26], [7.84, 7.83, 4.55], [10.66, 7.69, 4.42], [0.12, 4.8, 9.96], [1.04, 1.36, 9.55], [3.17, 3.47, 10.47], [9.66, 2.94, 8.53], [8.56, 6.05, 9.99], [6.78, 3.37, 1.39], [4.53, 1.72, 0.84], [7.67, 4.78, 3.61], [1.55, 7.25, 9.56], [5.8, 10.08, 8.42], [6.31, 1.45, 6.51], [10.7, 9.25, 6.6], [7.15, 0.54, 0.81], [3.68, 5.68, 8.63], [9.94, 6.83, 1.51], [5.73, 3.07, 4.5], [2.01, 3.14, 7.81], [5.66, 9.62, 5.33], [2.49, 9.92, 7.86], [6.78, 1.99, 9.56], [8.13, 10.74, 5.21], [10.78, 9.76, 9.25], [3.03, 4.33, 5.75], [8.57, 9.51, 2.5], [10.85, 4.8, 3.13], [2.69, 8.36, 2.33], [2.47, 9.76, 10.5], [6.47, 0.58, 3.32], [9.19, 3.75, 0.6], [1.83, 7.11, 6.78], [7.94, 8.56, 7.16], [9.96, 7.19, 7.98], [5.13, 3.46, 7.86], [8.51, 2.85, 5.92]], "Sn": [[4.92, 2.64, 9.89], [0.61, 10.76, 10.83], [2.08, 10.24, 2.81], [7.67, 2.49, 7.83], [2.12, 7.94, 0.39], [4.52, 2.92, 6.05], [7.44, 4.96, 0.32], [6.11, 8.04, 0.3], [1.67, 4.23, 4.15], [5.35, 0.07, 1.68], [7.36, 1.7, 4.7], [8.31, 2.0, 1.41], [7.07, 9.54, 3.77], [0.06, 5.23, 1.12], [9.62, 5.24, 8.49], [6.89, 6.1, 4.88], [9.38, 4.14, 4.42], [6.91, 10.25, 6.81], [10.76, 2.8, 10.29], [9.41, 7.71, 6.02], [2.17, 5.19, 7.47], [0.95, 8.42, 8.1], [5.73, 5.5, 8.3], [4.01, 10.07, 9.22], [2.79, 2.66, 1.41]], "Zn": [[0.02, 2.88, 6.94], [7.27, 10.8, 9.88], [1.7, 7.71, 4.92], [8.12, 7.86, 9.02], [4.01, 10.54, 5.07], [5.71, 4.14, 2.84], [0.47, 10.55, 5.26], [3.57, 5.37, 10.61], [10.0, 10.76, 7.79]]}}, "density": {"method": "The volume that VASP's r²SCAN+rVV10 gave after the learned potential's quench.", "known_error": "It was 4% from the measured density (root mean square) in 45 oxide glasses and dense films.", "g_per_cm3": 6.54}, "thermal_conductivity": {"method": "Calculated by the harmonic theory of Allen and Feldman, in r²SCAN+rVV10 without spin, by our plane-wave PAW DFT code. That relaxed the cell's atoms again at its volume, to 0.003 eV/Å, and found its force constants by perturbation theory, at 500 eV and Γ. They were interpolated to 4×4×4 wavevectors, with the long-ranged forces of the Born charges. A mode's diffusivity sums its couplings to the others by the heat flux, and we gave that sum's delta function a Gaussian's standard deviation of 1.1 meV, which is four spacings of the lower half of the modes. The modes have Bose–Einstein statistics, and the structure is frozen at every temperature. Anharmonicity, the long free paths of sound waves, any electrons' heat and a film's interfaces are left out.", "known_error": "It usually reads low, and it failed its check on films. For about 55 bulk oxide glasses at room temperature, it gave a median 0.8 of the measured value, and 0.65 to 1.1 for eight in ten. About a quarter of those were measured as diffusivities, which we multiplied by our own heat capacities. For 19 oxide and nitride films the median was 0.8 too, but that range was 0.5 to 1.6, and it predicted the changes between one laboratory's films no better than assuming none. In–Zn and In–Ga–Zn oxides read 0.45 to 0.75, and no oxide of Hf or Zr could be checked. Other temperatures are nearly unchecked, and the cold values can be much lower still, as Si₃N₄'s was at 100 K.", "at_300_k_w_per_m_k": 0.75, "along_x_y_and_z_at_300_k_w_per_m_k": [0.72, 0.75, 0.78], "by_temperature_w_per_m_k": {"100 K": 0.401, "150 K": 0.535, "200 K": 0.632, "250 K": 0.701, "300 K": 0.75, "400 K": 0.811, "500 K": 0.845, "600 K": 0.865}}, "dielectric_response": {"method": "Perturbation theory in r²SCAN+rVV10 by our DFT code, on a shifted 2×2×2 mesh, with the ions' part from the harmonic modes at Γ. One soft mode can dominate that part in a cell.", "known_error": "These weren't themselves checked against measurements. In 356 oxide cells both constants were a median 2% above those of a method in VASP, whose static constant erred by about 25% against measured oxides. That one was 1.6 to 1.8 times too high for five of nine films with much La or Zr, and only 0.4 to 0.6 of the four highest measured constants, those of Nb₂O₅, SrTa₂O₆, LaLuO₃ and a bismuth borate.", "electronic_dielectric_constant": 4.16, "static_dielectric_constant": 13.4, "mean_born_charges_e": {"Hf": 4.78, "O": -2.09, "Sn": 4.06, "Zn": 2.21}}, "notes_on_the_results": {"remarks": ["1 of the 6 melts showed Bragg peaks at first, and ended amorphous only when cooled again, faster."]}, "run_times": ["r²SCAN+rVV10 relaxation, perturbation theory with a field and Allen–Feldman sums in our DFT code (102 atoms): 702 s on 16 vCPUs (AMD EPYC)."]}